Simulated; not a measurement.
{"formula": "NbNiP2", "space_group": "Pnma", "property": "surface energy and work function", "of": {"face": "(0 0 1)", "termination": "P, with Ni at 0.59 Å beneath it as cut"}, "method": {"name": "r²SCAN on a slab", "program": "dft", "known_error": "In our r²SCAN tests, work functions were 0.2 eV too low on average and up to 0.7 (37 faces of 16 crystals), and five elements' mean surface energies within 21% of measurement; compounds' are untested."}, "notes": ["The slab has no spin, so any moment that Ni would take up at the face is left out.", "The surface stress is rough: in our test on one face of a metal, it went from 0.8 to 1.9 N/m with the mesh and the thickness.", "The cut breaks 11.1 Nb–P (2.70 Å), 11.1 Ni–Ni (2.67 Å) and 11.1 Ni–P (2.29 Å) bonds per nm², for the two new faces together.", "The slab is bare and stoichiometric. A learned potential (PET-OMat) chose its cut and starting positions, from which r²SCAN relaxed it. A reconstruction may have been missed, and no other thickness was tried.", "The remaining notes are on the crystal's structure and ground state.", "A real form can lie above another if it is made at high pressure or temperature. DFT can also misrank two forms, as r²SCAN puts rutile above anatase, and hcp Co above bcc."], "caution": "The crystal's structure or ground state is in some doubt; see the notes after the results.", "values": {"surface_energy_J_per_m2": 1.47, "work_function_eV": 5.19, "tensile_surface_stress_averaged_over_directions_N_per_m": 0.0, "outer_atoms_move_out_from_slab_middle_A": {"P": -0.08}}, "structure": {"cell": {"a": 5.392, "b": 3.339, "c": 12.187}, "sites": [["Nb", "4c", 0.0143, 0.25, 0.1702], ["Ni", "4c", 0.0171, 0.25, 0.4147], ["P", "4c", 0.1374, 0.25, 0.6901], ["P", "4c", 0.1948, 0.25, 0.9633]], "relaxed_in": "r²SCAN", "starting_structure": "a measured one from the Crystallography Open Database", "slab": {"atoms": 16, "thickness_A": 12.2, "surface_cell": {"a": 3.34, "b": 5.39, "gamma": 90.0}}}, "ground_state": {"method": "r²SCAN", "program": "dft", "energy_above_hull_meV_per_atom": 11, "magnetic_order": "none"}, "notes_on_the_results": {"notes": ["The remaining notes are on the crystal's structure and ground state.", "The crystal lies 11 meV per atom above another structure of this formula, one built by analogy with a form of WNiP₂, in space group P6_3/mmc."]}, "run_times": {"this_property": ["The learned potential PET-OMat, first guess at the structure, which DFT may not use (16 atoms): 8 s on 4 vCPUs (AMD EPYC).", "The learned potential PET-OMat, screening and relaxations of candidate slabs, 3 runs (at most 112 atoms): from 59 s (1 face) to 3.3 min (14 faces) on 16 vCPUs, summing to 5.5 min.", "r²SCAN relaxation in a fixed cell, 3 runs (cell with vacuum): from 14 s (16 atoms, 77 k-points, 5 steps) to 44 s (48 atoms, 33 k-points, 7 steps) on 16 vCPUs (AMD EPYC), summing to 90 s.", "r²SCAN single point, 6 runs: from 13 s (16 atoms, 187 k-points, cell with vacuum) to 54 s (48 atoms, 85 k-points, cell with vacuum) on 16 vCPUs (AMD EPYC), summing to 3.0 min.", "Together these used 2.7 vCPU-hours.", "These runs were for 3 cuts of its faces together."]}}